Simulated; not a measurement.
{"formula": "KI", "space_group": "Fm-3m", "property": "sound speeds, the Debye temperature, and rough estimates of the thermal conductivity", "method": {"name": "Christoffel's equation for sound, starting from the crystal as relaxed in rVV10", "program": "VASP 6.6.1", "run_in": "rVV10", "by_quantity": ["Debye temperature, longitudinal speed of sound, transverse speed of sound: rVV10, from the elastic constants"], "in_general": "The elastic constants, from strained cells in the ground state's own method, give the speeds and the Debye temperature. Cahill's model gives the conductivity of a glass, and Slack's formula a rough one for the crystal, with no scattering calculated and the anharmonicity guessed from Poisson's ratio. In our test on 51 measured crystals, with r²SCAN's elastic constants, Slack's was typically off by a factor of 2.6, either way. The ground state's own program gives the stresses. Our own scripts fit the elastic constants to them, and apply the published formulas."}, "values": {"longitudinal_sound_speed_of_a_polycrystal_in_km/s": 2.71, "shear_sound_speed_of_a_polycrystal_in_km/s": 1.46, "Debye_mean_of_the_sound_speeds_in_km/s": 1.52, "highest_sound_speed_in_any_direction_in_km/s": 3.37, "lowest_sound_speed_in_any_direction_in_km/s": 1.03, "acoustic_impedance_of_a_polycrystal_in_MRayl": 8.7, "Debye_temperature_from_the_elastic_constants_in_K": 129, "least_lattice_thermal_conductivity_at_300_K_by_Cahill's_model_in_W/(m_K)": 0.25, "lattice_thermal_conductivity_at_300_K_by_Slack's_formula_in_W/(m_K)": 1.3}, "structure": {"cell": {"a": 7.011}, "sites": [["K", "4a", 0, 0, 0], ["I", "4b", 0.5, 0.5, 0.5]], "relaxed_in": "rVV10", "starting_structure": "a measured one from the Crystallography Open Database"}, "notes_on_the_results": {"notes": ["Sound, from the elastic constants by VASP's rVV10: in a polycrystal 2.71 km/s lengthwise and 1.46 in shear, from a bulk modulus of 14.4 GPa, a shear modulus of 6.8 GPa and a density of 3.20 g/cm³. Its acoustic impedance is 8.7 MRayl.", "The three waves' speeds in km/s are 3.37, 1.03 and 1.03 along a. Over all directions they range from 1.03 to 3.37.", "Debye temperature: 129 K, from a mean speed of 1.52 km/s, which is over the single crystal's directions and weights the slowest waves most.", "Cahill's model gives 0.25 W/(m K) at 300 K for the conductivity that its lattice would have as a glass, which is roughly the least that it could have.", "Slack's formula gives 1.3 W/(m K) at 300 K, for 2 atoms in the primitive cell and a Grüneisen parameter of 1.74, which is only guessed from Poisson's ratio, 0.30. No scattering of phonons was calculated."]}, "run_times": {"this_calculation": ["The learned potential PET-OMat, finite-difference Hessian to precondition DFT's relaxation, 2 runs (2 atoms): 1 s each on 4 vCPUs (AMD EPYC).", "VASP, rVV10 relaxation in a fixed cell for the elastic constants, 2 runs (2 atoms, 6×6×6 k-mesh, 1 step): 17 to 19 s each on 16 vCPUs (AMD EPYC).", "Together these used 9.7 vCPU-minutes."]}}